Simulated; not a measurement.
{"formula": "AgPuMo2O8", "space_group": "I-4", "property": "relaxed structure and formation energy", "method": {"name": "r²SCAN", "program": "dft", "known_error": "On compounds of Pa to Cm in our tests, with or without rVV10, it missed over 50 measured formation enthalpies by 0.07 to 0.08 eV per atom and 147 volumes by 2.2% on average."}, "notes": ["A learned potential took the relaxation's first steps, and DFT finished it. No distortion of lower symmetry was looked for, except any that an order of spins or orbitals brings, so the crystal may be unstable against one.", "The values with spin–orbit coupling rest on a further run, with no atom moved and the spins started along c. All the others leave it out. With Pa to Cm we haven't tested the coupling's effect on the formation energy against measurement, and it can differ much between functionals and between programs.", "The hull is built from a list of measured and predicted phases of these elements, in the same method. Most of those were relaxed by a learned potential and then loosely by DFT, which in a few left the potential's cell as it was.", "In our tests the cohesive energies of 22 transition metals missed by 0.4 eV per atom on average, and a compound carries its elements' errors in proportion.", "In our tests the cohesive energies of Th to Cm missed by up to 1 eV per atom.", "The density takes Pu's mass number as 244.", "A label such as Mo1 counts that element's sites, in the structure's order.", "Our list of phases has no other structure of this formula, so none was compared.", "A partly filled 5f shell has several states in r²SCAN, and a calculation can end in one that is up to 0.1 eV per atom above the lowest, with another gap and another ranking of the magnetic orders.", "The moments on plutonium are the spins alone, without the orbital moment, which opposes the spin and is usually as large or larger. The real moments on plutonium, and their order, may be quite different, or they may vanish. With five 5f electrons plutonium's real moment is about 1 μB at most, and with six it is zero, so a larger spin here doesn't mean a larger real moment.", "Plutonium has no stable isotope, so this crystal is radioactive.", "Its two gaps alone don't show whether spin–orbit coupling has inverted the bands.", "With spin–orbit coupling a gap in r²SCAN is usually too narrow, unless the bands are inverted, so it needn't be nearer the real one than the gap without.", "r²SCAN can choose the wrong magnetic order, or give one to a crystal that really has none."], "caution": "Some of these results are doubtful; see the notes after them.", "values": {"formation_energy_eV_per_atom": -2.262, "energy_above_hull_meV_per_atom": 13, "cohesive_energy_eV_per_atom": 5.6, "band_gap_eV": 0.75, "gap_is_direct": false, "least_direct_gap_eV": 0.77, "density_g_per_cm3": 6.94, "volume_Å3_per_atom": 13.4, "magnetic_order": "ferromagnetic", "kind_of_order_is_decided_in_this_method": false, "net_moment_μB_per_formula_unit": 5.0, "formation_energy_with_spin_orbit_eV_per_atom": -2.254, "band_gap_with_spin_orbit_eV": 0.45, "dimensions_of_bonding": 3, "is_polar": false, "nearest_neighbours_Å": {"Mo–O": 1.78, "Pu–O": 2.43, "Ag–O": 2.51}, "neighbours": {"Ag": "8 O (4 at 2.51 and 4 at 2.56 Å) [AgO₈ triangular dodecahedron]", "Pu": "8 O (4 at 2.43 and 4 at 2.48 Å) [PuO₈ triangular dodecahedron]", "Mo1": "4 O at 1.78 Å [MoO₄ tetrahedron]", "Mo2": "4 O at 1.78 Å [MoO₄ tetrahedron, angles 106 to 116°]", "O1": "1 Mo at 1.78 Å, 1 Pu at 2.43 Å and 1 Ag at 2.56 Å", "O2": "1 Mo at 1.78 Å, 1 Pu at 2.48 Å and 1 Ag at 2.51 Å"}, "shortest_distances_of_other_pairs_Å": {"Ag–Mo": 3.75, "Pu–Mo": 3.75, "Ag–Pu": 3.9, "Mo–Mo": 3.9}, "lowest_mixture_of_other_formulas": [{"formula": "MoO3", "space_group": "P2_1/c", "share_of_atoms": 0.667, "formation_energy_eV_per_atom": -2.069, "structure_is_from": "the Materials Project"}, {"formula": "PuO2", "space_group": "Fm-3m", "share_of_atoms": 0.25, "formation_energy_eV_per_atom": -3.581, "structure_is_from": "the Materials Project"}, {"formula": "Ag", "share_of_atoms": 0.083}], "energy_above_that_mixture_meV_per_atom": 13}, "structure": {"cell": {"a": 5.307, "c": 11.418}, "sites": [["Ag", "2a", 0, 0, 0], ["Pu", "2c", 0, 0.5, 0.25], ["Mo", "2b", 0, 0, 0.5], ["Mo", "2d", 0, 0.5, 0.75], ["O", "8g", 0.1428, 0.2366, 0.4114], ["O", "8g", 0.1568, 0.7383, 0.8323]], "relaxed_in": "r²SCAN", "before_relaxation": {"source": "a calculated one from the Open Quantum Materials Database", "space_group": "I-4", "cell": {"a": 5.291, "c": 11.394}, "sites": [["Ag", "2a", 0, 0, 0], ["Pu", "2c", 0, 0.5, 0.25], ["Mo", "2b", 0, 0, 0.5], ["Mo", "2d", 0, 0.5, 0.75], ["O", "8g", 0.1487, 0.2378, 0.4107], ["O", "8g", 0.1589, 0.7405, 0.834]]}}, "notes_on_the_results": {"notes": ["The lowest orders that were compared lie within 1 meV per magnetic atom of each other, so in this method the crystal would order only below about 10 K, if at all, unless other pairs of spins couple more strongly.", "Through its 8 O, Ag shares edges with 4 Pu, and corners with 8 Mo. Through its 8 O, Pu shares edges with 4 Ag, and corners with 8 Mo. Through its 4 O, each Mo shares corners with 4 Ag and 4 Pu.", "The formation energy is relative to fcc Ag, distorted δ-Pu (not its usual form, antiferromagnetic in r²SCAN, unlike the real metal), bcc Mo and O₂ molecules.", "The MoO₃ in the mixture lies 28 meV per atom below a measured form, which is in space group Pnma (COD 9014987).", "The magnetic order is undecided, since the lowest states are too close to rank with confidence.", "A distortion to a lower symmetry strains the crystal by up to 0.3% and shifts atoms by up to 0.03 Å, which is averaged out in the structure that is given. Before that averaging, Pu has 8 O at 2.41 to 2.48 Å.", "The band gap is indirect, from a point near k = (0.18, 0.38, 0) to a point near k = (0, 0, 0.22). Both edges of the gap belong to the majority spin. The least direct gap within one spin lies at Γ. r²SCAN puts the filled 5f levels of plutonium too high and the empty ones too low, so the real gap may be much wider than r²SCAN's, as it was by 1.5 to 2 eV in our tests of three dioxides. Here k is in the reciprocal axes of the conventional cell.", "A run with spin–orbit coupling can settle in several states, so it was started both afresh and from the saved density of a run without the coupling. The start from the density gives the values with the coupling, since it ended 139 meV per Pu atom below the fresh start, which had no gap, or one under 0.05 eV. These starts can't rule out a still lower state. Each run that read the density was on the DFT code, and its time includes a repeat of the run that saved it."]}, "run_times": {"relaxation_and_ground_state": ["The learned potential PET-OMat, first guess at the structure, which DFT may not use (12 atoms): 8 s on 4 vCPUs (AMD EPYC).", "r²SCAN single point, 24 runs (12 atoms, spin-polarised): from 31 s to 93 s (both of those: 75 k-points, light settings) on 4 vCPUs (Intel Xeon), summing to 25 min.", "r²SCAN single point, 11 runs (spin-polarised): from 29 s (24 atoms, 64 k-points, light settings) to 3.1 min (24 atoms, 300 k-points) on 16 vCPUs (Intel Xeon), summing to 13 min.", "r²SCAN relaxation, 5 runs (spin-polarised): from 37 s (12 atoms, 245 k-points, 2 steps) to 3.0 min (24 atoms, 60 k-points, 6 steps) on 16 vCPUs (Intel Xeon), summing to 8.8 min.", "r²SCAN single point with band energies, 2 runs (12 atoms, 245 k-points, spin-polarised): 2.2 min (bands at 237 k-points) and 3.0 min (bands at 44 k-points) on 16 vCPUs (Intel Xeon).", "r²SCAN single point with band energies (12 atoms, 75 k-points, bands at 21 k-points, spin-polarised): 1.7 min on 4 vCPUs (Intel Xeon).", "r²SCAN+SOC single point with band energies (12 atoms, 75 k-points, bands at 21 k-points): 95 s on 16 vCPUs (Intel Xeon).", "r²SCAN+SOC single point with band energies, 2 runs (12 atoms, 75 k-points): 5.2 min (bands at 21 k-points) and 19 min (with a search for the band edges over many further k-points) on 4 vCPUs (Intel Xeon).", "Together these used 11 vCPU-hours."]}}